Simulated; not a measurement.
{"formula": "BaTeS3", "space_group": "Pnma", "property": "lattice thermal conductivity", "of": {"temperature_K": 300}, "method": {"name": "the phonons' Boltzmann equation with three-phonon, four-phonon and isotope scattering, and wave-like tunnelling between branches, on forces from r²SCAN+rVV10", "program": "The DFT code, phono3py 4.13 and FourPhonon 1.3, with our own scripts for the force constants", "known_error": "In our test of r²SCAN near 300 K on 7 crystals with such strongly damped phonons, it was typically a factor of 1.4 from the measured value, and mostly too low."}, "notes": ["The crystal is taken as perfectly ordered, and any mixing of its elements on one kind of site, as in a solid solution, would usually lower the conductivity, and greatly if their masses differ widely.", "The conductivity is a mean over directions, for the perfect lattice as it is at 0 K, whether or not that survives to this temperature.", "The force constants were fitted to the forces in 70 randomly displaced supercells, with Born charges found by perturbation theory with r²SCAN.", "The strongest bonds set the cubic forces' share, which says little of a loosely held atom.", "The carriers' medians are weighted by the heat that each mode carries, and that of the free path needn't be the product of the other two. These medians follow whichever modes still carry the heat, so more scattering can raise them.", "Branches are counted from the lowest at each wavevector.", "The phonons' mesh has 315 wavevectors, and a listed mode's share of the heat is that of all its equivalent wavevectors together. The modes nearest Γ also stand for the longer waves that the mesh misses, so their shares, and those of the lowest frequencies, depend on the mesh. The four-phonon rates are sampled at random, so the lifetime and share of a mode that is scattered mostly that way can be far off.", "Tunnelling between branches is in the conductivity, and is left out of the shares of the heat and of the medians.", "The grains' walls are taken to scatter every phonon. The values by axis within one grain have the bulk crystal's tunnelling.", "An element's sites are numbered in the order in which the structure lists them.", "Wavevectors q are in the reciprocal axes of the conventional cell.", "The values leave out spin–orbit coupling.", "The remaining notes are on the crystal's structure and ground state.", "The gap in r²SCAN+rVV10 is typically 20 to 30% too narrow, by our tests."], "caution": "Some of these results are doubtful; see the notes after them.", "values": {"conductivity_W_per_m_K": 0.74, "conductivity_by_axis_W_per_m_K": {"a": 0.8, "b": 0.72, "c": 0.71}, "isotopically_pure_conductivity_W_per_m_K": 0.75, "conductivity_in_100_nm_grains_W_per_m_K": 0.64, "conductivity_by_axis_within_one_100_nm_grain_W_per_m_K": {"a": 0.67, "b": 0.67, "c": 0.59}, "frequency_below_which_heat_is_carried_in_100_nm_grains_cm-1": {"50%": 39, "90%": 214}, "percent_of_heat_by_the_lowest_three_branches_in_100_nm_grains": 53, "lattice_thermal_diffusivity_mm2_per_s": 0.54, "isochoric_heat_capacity_MJ_per_m3_K": 1.37, "heat_carriers": {"median_free_path_nm": 7.9, "median_speed_km_per_s": 1.7, "median_lifetime_ps": 4.2, "percent_of_heat_capacity_that_carries_half_the_heat": 1.1}, "frequency_below_which_heat_is_carried_cm-1": {"50%": 33, "90%": 202}, "percent_of_heat_by_frequency_cm-1": {"0 to 50": 64, "50 to 100": 17, "100 to 150": 6, "150 to 200": 3, "200 to 250": 4, "250 to 300": 0, "300 to 350": 5, "over 350": 2}, "percent_of_heat_by_branch": {"1": 18, "2": 21, "3": 21, "4": 3, "5": 1, "6": 0, "7 to 60": 36}, "modes_that_carry_the_most_heat": [{"branch": 3, "at": "q = (1/7, 0, 0)", "equivalent_wavevectors": 2, "frequency_cm-1": 20, "speed_km_per_s": 3.1, "lifetime_ps": 36, "percent_of_heat": 6.0}, {"branch": 3, "at": "q = (0, 0, 1/5)", "equivalent_wavevectors": 2, "frequency_cm-1": 21, "speed_km_per_s": 3.4, "lifetime_ps": 29, "percent_of_heat": 5.3}, {"branch": 2, "at": "q = (0, 0, 1/5)", "equivalent_wavevectors": 2, "frequency_cm-1": 15, "speed_km_per_s": 2.4, "lifetime_ps": 26, "percent_of_heat": 2.3}, {"branch": 3, "at": "q = (1/7, 0, 1/5)", "equivalent_wavevectors": 4, "frequency_cm-1": 33, "speed_km_per_s": 3.3, "lifetime_ps": 7.4, "percent_of_heat": 2.2}, {"branch": 2, "at": "q = (1/7, 0, 0)", "equivalent_wavevectors": 2, "frequency_cm-1": 15, "speed_km_per_s": 2.3, "lifetime_ps": 24, "percent_of_heat": 2.1}, {"branch": 3, "at": "q = (0, 1/9, 1/5)", "equivalent_wavevectors": 4, "frequency_cm-1": 28, "speed_km_per_s": 3.3, "lifetime_ps": 6.8, "percent_of_heat": 1.9}, {"branch": 1, "at": "q = (1/7, 0, 1/5)", "equivalent_wavevectors": 4, "frequency_cm-1": 14, "speed_km_per_s": 1.6, "lifetime_ps": 28, "percent_of_heat": 1.9}, {"branch": 1, "at": "q = (1/7, 1/9, 0)", "equivalent_wavevectors": 4, "frequency_cm-1": 18, "speed_km_per_s": 2.1, "lifetime_ps": 17, "percent_of_heat": 1.9}], "heat_capacity_weighted_anharmonic_linewidth_percent_of_frequency": 5.8, "cubic_forces_at_classical_thermal_displacements_percent_of_harmonic": 19, "four_phonon_percent_of_heat_carrying_phonons_scattering": 17, "tunnelling_percent_of_conductivity": 23}, "structure": {"cell": {"a": 7.435, "b": 6.912, "c": 10.981}, "sites": [["Ba", "4c", 0.245, 0.25, 0.0869], ["Te", "4c", 0.4767, 0.25, 0.7552], ["S", "4c", 0.1309, 0.25, 0.5556], ["S", "8d", 0.1232, 0.514, 0.8416]], "relaxed_in": "r²SCAN+rVV10", "starting_structure": "a calculated one from the Materials Project"}, "ground_state": {"method": "r²SCAN+rVV10", "program": "dft", "energy_above_hull_meV_per_atom": 0, "magnetic_order": "none"}, "notes_on_the_results": {"notes": ["The conductivity would be 19% higher without four-phonon scattering, and unchanged in the relaxation-time approximation.", "Our own correction for the longest sound waves, which phono3py's mesh samples poorly, gives 12% of the conductivity.", "Tunnelling isn't calculated again for the mean values without four-phonon scattering, with one isotope of each element and in grains, but is held at 0.17 W/(m K).", "By the fitted force constants, the lowest optical mode at Γ is 45 cm⁻¹, moving the atoms mostly along b, with 46% of its kinetic energy on Ba, 39% on Te and 15% on S (12% on S2); and the lowest mode of the waves that double the cell, at q = (0, 0, 1/2), is 27 cm⁻¹, moving the atoms mostly along b, with 42% of its kinetic energy on Ba, 33% on Te and 25% on S (17% on S2). Under 40 cm⁻¹ the fit can be off by tens of cm⁻¹, and can hide a weak instability.", "At 300 K its phonons are strongly damped. Heat then also shifts their frequencies, which is left out, and can change the value by a third or more.", "A separate calculation of its harmonic spectrum, by frozen waves, found no imaginary mode at its own wavevectors."]}, "run_times": {"this_property": ["Drawing of randomly displaced supercells: 1 s on 4 vCPUs (AMD EPYC).", "r²SCAN+rVV10 single point, 74 runs: from 14 s (60 atoms, 6 k-points) to 62 s (100 atoms, 9 k-points) on 16 vCPUs (AMD EPYC), summing to 31 min.", "r²SCAN DFPT permittivity and Born charges with their ground state (20 atoms, 36 k-points, 75-point k-mesh for the density and further k-points of its own for the field's response): 75 s on 16 vCPUs (AMD EPYC).", "phono3py and FourPhonon, phonon Boltzmann transport with three-phonon scattering and randomly sampled four-phonon processes, after a fit of force constants to given forces (20 atoms, 315 three-phonon q-points): 4.7 min on 16 vCPUs (AMD EPYC).", "Together these used 9.8 vCPU-hours."]}}